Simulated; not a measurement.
{"formula": "WRuIr2", "space_group": "Ama2", "property": "plasma frequency and Fermi velocity", "method": {"name": "r²SCAN", "program": "The DFT code and BoltzTraP2 26.3.1", "known_error": "In our tests on 28 metals, its plasma frequencies missed the measured ones by 13% in the median and were mostly too high, most of all in the magnets Fe and FeSn, at 1.7 and 2.6 times the measured."}, "notes": ["BoltzTraP2 interpolated the bands from 301 irreducible k-points. The sums over the Fermi surface are at 300 K, without spin–orbit coupling. The plasma frequency is Drude's, unscreened. All electrons are taken to have one mean free path λ, which isn't calculated. Correlations that make electrons heavier are left out."], "values": {"plasma_frequency_eV": 4.82, "rms_fermi_velocity_1e5_m_per_s": 5.77, "resistivity_times_mean_free_path_1e-16_ohm_m2": 13.0, "lowest_plasma_frequency_eV": 4.58, "highest_plasma_frequency_eV": 5.2, "resistivity_times_mean_free_path_along_best_axis_1e-16_ohm_m2": 10.8, "resistivity_times_mean_free_path_along_worst_axis_1e-16_ohm_m2": 14.5}, "structure": {"cell": {"a": 4.373, "b": 9.494, "c": 5.502}, "sites": [["W", "4b", 0.25, 0.1652, 0], ["Ru", "4b", 0.25, 0.4176, 0.2528], ["Ir", "4b", 0.25, 0.1664, 0.5031], ["Ir", "4b", 0.25, 0.4172, 0.7539]], "relaxed_in": "r²SCAN", "starting_structure": "a calculated one from the Open Quantum Materials Database"}, "ground_state": {"method": "r²SCAN", "program": "dft", "energy_above_hull_meV_per_atom": 16, "magnetic_order": "none"}, "notes_on_the_results": {"notes": ["The plasma frequency is 5.20 eV along a, 4.66 along c and 4.58 along b, with a root mean square of 4.82. On their own k-mesh, these sums have 0.38 states per eV and atom at the Fermi level.", "The resistivity times λ is 10.8 × 10⁻¹⁶ Ω m² along a, 14.4 along c and 14.5 along b, with a harmonic mean of 13.0.", "The remaining notes are on the crystal's structure and ground state.", "The crystal lies 16 meV per atom above another structure of this formula, one built by analogy with a form of WOsIr₂, in space group Cmcm."]}, "run_times": {"this_property": ["r²SCAN single point with band energies (8 atoms, 360 k-points, bands at 120 k-points): 29 s on 4 vCPUs (Intel Xeon).", "r²SCAN single point with band energies, 2 runs (8 atoms, 360 k-points): 10 s (bands at 320 k-points) and 12 s (bands at 301 k-points) on 16 vCPUs.", "BoltzTraP2, band interpolation and Boltzmann transport, 2 runs (8 atoms, 9 bands): 7 s (120 irreducible k-points) and 8 s (301 irreducible k-points) on 4 vCPUs (Intel Xeon).", "Together these used 8.8 vCPU-minutes."]}}